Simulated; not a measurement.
{"formula": "RbYS2", "space_group": "R-3m", "property": "surface energy and band edges", "of": {"face": "(1 0 -1 4)", "termination": "S, with RbY at 0.22 Å beneath it as cut"}, "method": {"name": "r²SCAN+rVV10 on a slab, with HSE06 for the band edges that are marked so", "program": "dft", "known_error": "In our tests on ten faces, ionisation energies were on average 0.4 eV off in HSE06 and 0.8 in r²SCAN, and up to 1.1 and 1.7 too low (MgO), and seven faces' affinities 0.3 and 0.4 eV off on average, and up to 0.9 and 1.2; the surface energy is untested."}, "notes": ["The cut breaks 5.5 Rb–S (3.30 Å) and 5.5 Y–S (2.76 Å) bonds per nm², for the two new faces together.", "The slab is bare and stoichiometric. A learned potential (PET-OMat) chose its cut and starting positions, from which r²SCAN+rVV10 relaxed it, with its middle held. A reconstruction may have been missed.", "The remaining notes are on the crystal's structure and ground state.", "The gap in r²SCAN+rVV10 is typically 20 to 30% too narrow, by our tests."], "structure": {"cell": {"a": 4.046, "c": 22.828}, "sites": [["Rb", "3a", 0, 0, 0], ["Y", "3b", 0, 0, 0.5], ["S", "6c", 0, 0, 0.2313]], "relaxed_in": "r²SCAN+rVV10", "starting_structure": "a measured one from the Crystallography Open Database", "slab": {"atoms": 28, "thickness_A": 20.9, "surface_cell": {"a": 4.05, "b": 8.93, "gamma": 90.0}}}, "values": {"surface_energy_J_per_m2": 0.51, "ionisation_energy_eV": 4.93, "electron_affinity_eV": 2.28, "ionisation_energy_hse06_eV": 5.26, "electron_affinity_hse06_eV": 2.0, "gap_at_face_eV": 2.65, "tensile_surface_stress_averaged_over_directions_N_per_m": 0.6, "outer_atoms_move_out_from_slab_middle_A": {"S": -0.01}}, "ground_state": {"method": "r²SCAN+rVV10", "program": "dft", "energy_above_hull_meV_per_atom": 0, "magnetic_order": "none"}, "run_times": {"this_property": ["The learned potential PET-OMat, first guess at the structure, which DFT may not use (4 atoms): 8 s on 4 vCPUs (AMD EPYC).", "The learned potential PET-OMat, screening and relaxations of candidate slabs, 3 runs (at most 128 atoms): from 19 s (1 face) to 1.8 min (13 faces) on 16 vCPUs (AMD EPYC), summing to 3.2 min.", "r²SCAN+rVV10 relaxation in a fixed cell, 6 runs (cell with vacuum): from 14 s (20 atoms, 8 k-points, 4 steps) to 49 s (40 atoms, 6 k-points, 6 steps) on 16 vCPUs (Intel Xeon), summing to 2.8 min.", "r²SCAN+rVV10 single point, 7 runs: from 6 s (4 atoms, 135 k-points) to 33 s (16 atoms, 15 k-points, cell with vacuum) on 4 vCPUs (Intel Xeon), summing to 2.1 min.", "r²SCAN+rVV10 single point, 5 runs (cell with vacuum): from 11 s (24 atoms, 15 k-points) to 39 s (56 atoms, 9 k-points) on 16 vCPUs (Intel Xeon), summing to 1.9 min.", "r²SCAN+rVV10 single point with band energies, 3 runs (cell with vacuum): from 24 s (24 atoms, 15 k-points, bands at 26 k-points) to 1.7 min (56 atoms, 9 k-points, bands at 20 k-points) on 16 vCPUs (Intel Xeon), summing to 2.8 min.", "r²SCAN+rVV10 single point with band energies, 2 runs (4 atoms, bands at 1 k-point): 4 s (64 k-points) and 7 s (100 k-points) on 4 vCPUs (Intel Xeon).", "HSE06 single point, 4 runs: from 11 s (4 atoms, 100 k-points) to 67 s (40 atoms, 4 k-points, cell with vacuum) on 16 vCPUs (Intel Xeon), summing to 2.5 min.", "Together these used 3.7 vCPU-hours.", "These runs were for 3 cuts of its faces together."]}}